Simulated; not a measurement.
{"series": "addition to dangling bonds, as the site's atoms change (reaction: SiCl₂(g) → SiCl₂*; crystal: Si; face: (001)-2×1; cover of the other sites: none; site: neighbouring atoms of two dimers in one row)", "what_changes": "the site's atoms", "about": "These values are gathered from the members' own records, and the series may have further members that aren't given here. A pair of members is compared in the methods that have both. The methods disagree on it if two put it in opposite orders, each by more than any stated margin, and it's otherwise too close to tell if one is within that margin. Signs are counted likewise. A percentage is null where the mean size is within the margin. Agreement between methods doesn't show that they're right.", "quantities": [{"quantity": "the largest rise on the whole way from the reactants to the products, any desorption included, in eV", "methods_and_checks": ["Plane-wave PAW DFT on slabs in the DFT code, with no zero-point terms. A learned potential proposed the structures, r²SCAN+rVV10 converged them, and any other method is a single point on those. This sort of step missed our check against measurements. Against the measured activation energy of acetylene's sticking on Si(001), with zero-point terms added and the lowest of our mechanisms, r²SCAN+rVV10 was 0.50 eV too low (311% of its size). On the same structures the error was 0.48 eV (302%) in HSE06-D3(BJ), 0.41 eV (255%) in rev-vdW-DF2, 0.01 eV (6%) in RPBE. An apparent activation energy of sticking is only a rough measure of the saddle's energy from the gas. RPBE has no dispersion term, so can put a state that dispersion binds, as it does a large adsorbed molecule, far too high. The methods' agreement is therefore also counted without it."], "members": [{"member": "at neighbouring atoms of two dimers in one row (bare Ge and bare Ge)", "note": "No saddle was found. Its own record lists a doubt.", "r²SCAN+rVV10": 0.0}, {"member": "at neighbouring atoms of two dimers in one row (bare Si and bare Si)", "note": "No saddle was found. Its own record lists a doubt.", "r²SCAN+rVV10": 0.0}]}, {"quantity": "the reaction energy, in eV", "methods_and_checks": ["Plane-wave PAW DFT on slabs in the DFT code, with no zero-point terms. A learned potential proposed the structures, r²SCAN+rVV10 converged them, and any other method is a single point on those. This sort of step missed our check against measurements. Against the measured activation energy of acetylene's sticking on Si(001), with zero-point terms added and the lowest of our mechanisms, r²SCAN+rVV10 was 0.50 eV too low (311% of its size). On the same structures the error was 0.48 eV (302%) in HSE06-D3(BJ), 0.41 eV (255%) in rev-vdW-DF2, 0.01 eV (6%) in RPBE. An apparent activation energy of sticking is only a rough measure of the saddle's energy from the gas. RPBE has no dispersion term, so can put a state that dispersion binds, as it does a large adsorbed molecule, far too high. The methods' agreement is therefore also counted without it."], "members": [{"member": "at neighbouring atoms of two dimers in one row (bare Ge and bare Ge)", "note": "Its own record lists a doubt.", "r²SCAN+rVV10": -2.39, "HSE06-D3(BJ)": -2.41, "rev-vdW-DF2": -1.74, "RPBE": -1.15}, {"member": "at neighbouring atoms of two dimers in one row (bare Si and bare Si)", "note": "Its own record lists a doubt.", "r²SCAN+rVV10": -2.8, "HSE06-D3(BJ)": -2.81, "rev-vdW-DF2": -2.2, "RPBE": -1.63}], "agreement": {"margin": 0.03, "all methods but RPBE": {"on_each_member's_sign": {"agree": 2, "disagree": 0}, "on_each_pair's_order": {"agree": 1, "disagree": 0}}, "all methods": {"on_each_member's_sign": {"agree": 2, "disagree": 0}, "on_each_pair's_order": {"agree": 1, "disagree": 0}}, "HSE06-D3(BJ) against r²SCAN+rVV10": {"on_each_member's_sign": {"agree": 2, "disagree": 0}, "on_each_pair's_order": {"agree": 1, "disagree": 0}, "mean_difference": -0.015, "mean_absolute_difference_as_percent_of_the_mean_size": 0.6, "mean_absolute_difference_in_changes_between_members_as_percent_of_their_mean_size": 2.4}, "rev-vdW-DF2 against r²SCAN+rVV10": {"on_each_member's_sign": {"agree": 2, "disagree": 0}, "on_each_pair's_order": {"agree": 1, "disagree": 0}, "mean_difference": 0.625, "mean_absolute_difference_as_percent_of_the_mean_size": 24.1, "mean_absolute_difference_in_changes_between_members_as_percent_of_their_mean_size": 12.2}, "RPBE against r²SCAN+rVV10": {"on_each_member's_sign": {"agree": 2, "disagree": 0}, "on_each_pair's_order": {"agree": 1, "disagree": 0}, "mean_difference": 1.21, "mean_absolute_difference_as_percent_of_the_mean_size": 46.4, "mean_absolute_difference_in_changes_between_members_as_percent_of_their_mean_size": 17.1}}}]}